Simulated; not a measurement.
{"formula": "Ag2Ga2SeS3", "space_group": "C2", "property": "vacancy", "of": {"defect": "S vacancy", "site": ["S", "4c", 0.249, 0.2322, 0.2919], "charge": 0}, "method": {"name": "r²SCAN supercell, relaxed in a fixed cell", "program": "dft", "known_error": "In 25 pure metals the vacancy's energy was 0.3 eV from the measured one on average and up to 1.1 eV off, and five vacancies other than O's in compounds with a gap were 0.2 to 1.1 eV too low; no alloy or metallic compound was checked, and of magnetic compounds only two oxides, whose O vacancies were 0.3 and 0.9 eV too high."}, "notes": ["It is in a supercell of 64 atoms that repeats every 11.8 Å.", "In the compound the chemical potential of S is at most its element's, and wherever it is lower, the vacancy costs less by as much.", "Only the neutral defect was calculated, though in a crystal with a gap a charged one may cost less.", "An element's sites are numbered in the order in which the structure lists them.", "The remaining notes are on the crystal's structure and ground state.", "r²SCAN puts Cu's and Ag's filled d levels too high, so such a compound's gap is typically 0.6 to 1.1 eV too narrow, and can close."], "values": {"formation_energy_with_its_atom_put_in_its_element_eV": 2.54, "the_same_with_no_atom_moved_eV": 3.65, "element_as": "orthorhombic S₈ (space group Fddd)", "change_of_net_moment_muB": 0.0}, "structure": {"cell": {"a": 11.988, "b": 5.763, "c": 5.877, "beta": 118.54}, "sites": [["Ag", "4c", 0.135, 0, 0.871], ["Ga", "4c", 0.126, 0.4825, 0.3803], ["Se", "2a", 0, 0.7101, 0], ["S", "2b", 0, 0.2732, 0.5], ["S", "4c", 0.249, 0.2322, 0.2919]], "relaxed_in": "r²SCAN", "starting_structure": "a calculated one from the Materials Project"}, "ground_state": {"method": "r²SCAN", "program": "dft", "energy_above_hull_meV_per_atom": 3, "magnetic_order": "none"}, "notes_on_the_results": {"notes": ["Of the sites that DFT relaxed, the cheapest is S2.", "Relaxing moves the nearest atoms: 2 Ga by 0.16 to 0.27 Å inwards; 2 Ag by between 1.52 Å inwards and 0.19 Å outwards. The distances that shorten by 0.4 Å or more, to under 3.6 Å, are 1 Ag–Ga from 4.11 to 2.60 Å, 1 Ag–Ga from 3.80 to 2.61 Å and 1 Ag–Ag from 3.77 to 2.99 Å.", "The crystal's gap in r²SCAN is 1.39 eV, and the vacancy leaves no level deep in it, and no free electrons or holes. Its filled levels lie in the valence band or near it, so any electrons that it frees lie that low, which doesn't rule out a deep donor.", "A learned potential (PET-OMat) gave DFT its first guesses. It also pushed the atoms around this vacancy to look for other minima, and the lowest that it reached in that way led DFT to the same energy as another starting structure. From the undistorted crystal, DFT reached the same energy. Also relaxed: S1, 0.01 eV higher (its largest move is Ag's 1.01 Å and its shortest new contact is Ag–Ag at 2.71 Å)."]}, "run_times": {"this_property": ["The learned potential PET-OMat, relaxations of a supercell with a vacancy (63 atoms, 2 defect positions): 74 s on 16 vCPUs (AMD EPYC).", "r²SCAN relaxation in a fixed cell, 7 runs (5 k-points): from 33 s (63 atoms, 6 steps) to 66 s (63 atoms, 11 steps) on 16 vCPUs (AMD EPYC), summing to 5.2 min.", "r²SCAN single point, 16 runs (63 atoms): from 19 s (5 k-points) to 56 s (20 k-points) on 16 vCPUs, summing to 9.5 min.", "r²SCAN single point, 2 runs (8 atoms): 9 s (40 k-points) and 31 s (160 k-points) on 4 vCPUs (AMD EPYC).", "Together these used 4.3 vCPU-hours.", "Its runs, timed or not, include those on the perfect crystal, but not any shared ones behind its element's energy."]}}